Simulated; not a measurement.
{"formula": "Nd3Tb(PO4)4", "space_group": "Cm", "property": "effective masses", "method": {"name": "r²SCAN without spin–orbit coupling or phonons, as the bare bands' conductivity masses, averaged over each edge's carriers at 300 K", "program": "Our DFT code and BoltzTraP2 26.3.1"}, "notes": ["A carrier's mass is the harmonic mean over directions.", "The distance to the next band is the least at one k-point, among the states within 0.1 eV of the edge.", "Real 4f levels, which are left out, can lie within the gap, and then take the place of a band edge.", "The calculated cell is nearly 2 copies of a smaller one. That folds the bands, so the next band can be the same one, brought from another wavevector.", "The remaining notes are on the crystal's structure and ground state.", "Nd and Tb are calculated as trivalent, with their 4f electrons held in the core, so those moments and levels are left out. Their PAW files are pslibrary's, regenerated with an added f projector that was set by agreement with VASP.", "Tb's filled 4f level can really lie above the anions' bands, and narrow the gap greatly.", "The gap in r²SCAN is usually too narrow, unless a real 4f level lies inside it."], "caution": "Some of these results are doubtful; see the notes after them.", "structure": {"cell": {"a": 9.386, "b": 7.074, "c": 9.385, "beta": 97.79}, "sites": [["Nd", "2a", 0, 0, 0], ["Nd", "2a", 0.1244, 0, 0.6239], ["Nd", "2a", 0.4991, 0, 0.4974], ["Tb", "2a", 0.6246, 0, 0.1232], ["P", "2a", 0.2513, 0, 0.2457], ["P", "2a", 0.3779, 0, 0.8763], ["P", "2a", 0.7479, 0, 0.7517], ["P", "2a", 0.8711, 0, 0.371], ["O", "2a", 0.2152, 0, 0.8849], ["O", "2a", 0.2414, 0, 0.4088], ["O", "2a", 0.3859, 0, 0.7132], ["O", "2a", 0.4144, 0, 0.2358], ["O", "2a", 0.7076, 0, 0.3773], ["O", "2a", 0.738, 0, 0.9145], ["O", "2a", 0.8781, 0, 0.2078], ["O", "2a", 0.9107, 0, 0.7419], ["O", "4b", 0.172, 0.3282, 0.6737], ["O", "4b", 0.1742, 0.1737, 0.1707], ["O", "4b", 0.4481, 0.3288, 0.4485], ["O", "4b", 0.4566, 0.1699, 0.9545]], "relaxed_in": "r²SCAN", "starting_structure": "a guess, made by putting other elements into another crystal's structure, and relaxing or resizing it with learned potentials"}, "values": {"electron_mass_mₑ": 2.8, "electron_masses_by_direction_mₑ": {"along b": 2.2, "at 15° from the normal to the bc plane": 3.0, "at 15° from c": 3.5}, "electron_density_of_states_mass_mₑ": 5.9, "effective_density_of_conduction_states_at_300_K_per_cm3": 3.6e+20, "distance_to_the_next_conduction_band_eV": 0.14, "hole_mass_mₑ": 3.8, "hole_masses_by_direction_mₑ": {"along b": 2.8, "along [10−1]": 3.2, "along [101]": 8.9}, "hole_density_of_states_mass_mₑ": 4.9, "effective_density_of_valence_states_at_300_K_per_cm3": 2.7e+20, "distance_to_the_next_valence_band_eV": 0.01}, "ground_state": {"method": "r²SCAN", "program": "our DFT code", "energy_above_hull_meV_per_atom": 19, "magnetic_order_without_4f_moments": "none"}, "notes_on_the_results": {"on_the_method": {"known_error": "We have no test on bands as narrow as its holes', whose masses depend strongly on the functional, and whose real carriers often hop as small polarons."}}, "run_times": {"this_property": ["Our DFT code, r²SCAN single point with band energies, 5 runs (24 atoms, 30 k-points): from 22 s (bands at 57 k-points) to 2.6 min (bands at 320 k-points) on 16 vCPUs (Intel Xeon), summing to 7.8 min.", "Our DFT code, r²SCAN single point with band energies (24 atoms, 30 k-points, bands at 1 k-point): 24 s on 4 vCPUs (Intel Xeon).", "BoltzTraP2, band interpolation and Boltzmann transport (24 atoms, 10 bands, 572 irreducible k-points): 6 s on 4 vCPUs (AMD EPYC).", "Together these used 2.1 vCPU-hours."]}}